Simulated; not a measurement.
{"property": "hyperfine couplings of a paramagnetic defect, as ESR and ENDOR would see them", "host": "hexagonal La₂O₃", "formula": "La2O3", "defect": "Sr on a site of La next to a vacancy of O", "symbol": "Sr_La–v_O", "charge": 0, "spin_S": "1/2", "lies_on": "site 1 of O's 2 kinds (6 La at a mean 2.73 Å in the crystal)", "method": "Every coupling is calculated by DFT, and not measured, in the plane-wave PAW program VASP 6.6.1 (a patched build), with the tensors as in Szász, Hornos, Marsman and Gali (Phys. Rev. B 88, 075202). Each is under its method's name: the screened hybrid HSE06; DD-PBE0, an unscreened hybrid with a share of 1/ε∞ = 0.225 of exact exchange (with ε∞ from r²SCAN in our DFT code); the meta-GGA r²SCAN; or the GGA PBEsol. With less exact exchange a trapped carrier tends to spread further. The cell has 120 sites, on r²SCAN's lattice from our DFT code, with the Γ point alone, a cutoff of 400 eV and the PAW files La_GW, O and Sr_sv_GW. The starting structure and the spin came from an earlier search over sites, shapes and spins, in r²SCAN and HSE06 in our DFT code. HSE06 relaxed it at that spin, aiming at forces under 0.05 eV/Å. Each method was then made self-consistent at that one structure and spin, from HSE06's orbitals. The contact term includes VASP's perturbative term for the core's polarisation at O, which VASP finds with a GGA's potential in every method. It leaves out the frozen core's polarisation at La and Sr. No quadrupole coupling is given for La, as the field gradient there depends too much on the PAW file or on spin–orbit coupling. The calculation is scalar-relativistic, with no spin–orbit coupling, and so has no g shift and no orbital term. It has no vibrations either. Nuclear spins, moments and abundances are from EasySpin's table, after Stone (IAEA INDC(NDS)-0658 and 0650).", "lab_check": "For nuclei other than transition-metal guests' own, the method passed its check against 73 measured couplings of 45 centres: HSE06's median error in a coupling's size was 7%, with 65 within 30%. DD-PBE0's was 7%, r²SCAN's 10% and PBEsol's 19%. HSE06's median error in 16 measured quadrupole couplings' sizes was 8%, and 58 of 71 centres had the point group of their source's model. Signs weren't checked, and many of the measured values were read from abstracts or from others' tables. Another 8 measured centres have no finished calculation.", "known_error": "In tests in HSE06 on a few centres, the largest coupling of the atom with the most spin changed by up to 7% in a cell twice as large (5 centres, in SiC, AlN, Si₃N₄ and HfO₂), by up to 3% with a higher cutoff and finer grids (9 centres), and by under 1% when relaxed further (10). In the first two of those tests, weaker couplings changed by up to 11% and 6%. All of those were at the Γ point. For five more centres in smaller cells of InGaZnO₄, In₂O₃ and ZnO, three of them at a mean-value point, the higher cutoff and finer grids changed none by over 4%. In narrower gaps the spin reaches further, and the errors are larger: for Se⁺ in Si, in PBEsol, 512 sites on a mesh changed the nearest Si's coupling by about 20%, and a weaker one by over a factor of two. Each PAW file was tested on a few small radicals or free ions, against all-electron X2C in PySCF in the same functional, with the coupling's operator by our own code. Each isotope below has VASP's error in a for the worst test with s-like spin, and for the worst with pure p or d spin, whose a comes from polarisation alone, where there was such a test. Those errors are percentages of the all-electron HSE06 value, and a positive one lies on the side away from zero. With p or d spin, much of r²SCAN's and PBEsol's difference from HSE06 in a is this error in the core's treatment, so b and the atoms' spins compare the functionals more fairly. The field gradients weren't tested in that way. Quadrupole couplings of B, Zn, Ga, Ge and In may be somewhat off. Searching 61 defects again, with three times the random moves, found a lower state at 7 of their 183 stable charges (4%).", "definitions": "Couplings are for H = S·A·I, with the state's whole spin S, and include the sign of the isotope's magnetic moment. The isotropic part a is the contact term. The axial part b is half of the dipolar principal value of largest size, so an axial tensor has a + 2b along its axis and a − b across it. At g = 2, 28.0 MHz splits a line by 1 mT. Vzz is the electric field gradient's principal value of largest size, and η is |Vxx − Vyy|/|Vzz|. In the methods other than HSE06, b and Vzz are from the principal values whose axes lie nearest to HSE06's. An atom's spin is the net spin, in electrons, of all the space that is nearer to it than to any other atom, so a vacancy's is shared among its neighbours. The parts by angular momentum are those within its PAW sphere, which misses much of a diffuse orbital and can take in some of a neighbour's. Places are in Å from the defect's middle. They and the axes are in the Cartesian frame of the primitive cell below. A small v is a vacancy.", "structure_in_HSE06": {"in_words": "One Sr lies on a 7-fold site of La, with 6 O at 2.38 to 2.87 Å. A 6-fold site of O is empty, 2.81 Å from the Sr.", "atoms_as_element_x_y_z_spin": ["Sr 0.00 -1.17 -0.78 0.11", "O 0.00 -3.46 -1.41 0.00", "O 1.99 0.10 -1.37 0.03", "O -1.99 0.10 -1.37 0.03", "O 0.00 -1.11 -3.31 0.00", "La 2.05 2.35 -0.79 0.13", "La -2.05 2.35 -0.79 0.13", "La 0.00 3.54 2.35 0.13", "La 2.07 -0.03 2.32 0.12", "La -2.07 -0.03 2.32 0.12", "O 2.08 -2.27 0.86 0.00", "O -2.08 -2.27 0.86 0.00", "O 0.00 -1.04 2.88 0.04", "O -1.92 2.28 2.90 0.04", "O 1.92 2.28 2.90 0.04", "O 0.00 3.39 -1.35 0.04", "La 0.00 -3.35 2.28 0.00", "La 0.00 -3.39 -3.83 0.00", "La 1.97 0.05 -3.80 0.00", "La -1.97 0.06 -3.80 0.00"]}, "spin_on_all_atoms_by_element": {"HSE06": {"La": 0.64, "O": 0.25, "Sr": 0.11}, "DD-PBE0": {"La": 0.64, "O": 0.25, "Sr": 0.11}, "r²SCAN": {"La": 0.65, "O": 0.25, "Sr": 0.11}, "PBEsol": {"La": 0.65, "O": 0.24, "Sr": 0.11}}, "isotopes": {"⁸⁷Sr": {"I": "9/2", "γ/2π_MHz/T": -1.851, "Q_barn": 0.305, "natural_abundance_percent": 7.0, "tests_on_radicals": {"with s-like spin": {"all_electron_a_in_HSE06_MHz": -405, "VASP's_error_percent": {"HSE06": -2, "r²SCAN": 24, "PBEsol": -1}}, "VASP's_error_in_b_in_HSE06_percent": 8}}, "¹³⁹La": {"I": "7/2", "γ/2π_MHz/T": 6.061, "Q_barn": 0.2, "natural_abundance_percent": 99.91, "tests_on_radicals": {"with pure d spin": "none", "with s-like spin": {"all_electron_a_in_HSE06_MHz": 2920, "VASP's_error_percent": {"HSE06": -8, "r²SCAN": -11, "PBEsol": -17}}, "VASP's_error_in_b_in_HSE06_percent": -2}}, "¹⁷O": {"I": "5/2", "γ/2π_MHz/T": -5.774, "Q_barn": -0.0256, "natural_abundance_percent": 0.038, "tests_on_radicals": {"with s-like spin": {"all_electron_a_in_HSE06_MHz": -275, "VASP's_error_percent": {"HSE06": 3, "r²SCAN": 15, "PBEsol": 6}}, "with pure p spin": {"all_electron_a_in_HSE06_MHz": -58.8, "VASP's_error_percent": {"HSE06": 5, "r²SCAN": 69, "PBEsol": 19}}, "VASP's_error_in_b_in_HSE06_percent": 2}}}, "about_the_shells": "No symmetry was imposed on the runs. The approximate point group has those of the crystal's operations that keep the nearby atoms within 0.07 Å (0.2 Å in a flexible network, if its bonds match), and the main spins and their couplings within 15%, in HSE06 or on a mesh if one was run. Spins and tensors are averaged over it, since the supercell and its k-point often have less symmetry than the defect. Where they split like nuclei by more than that, the group found is too low. A shell is the nuclei of one element that lie about as far from the defect's middle and whose principal values match within about 5% of the largest, by symmetry or by chance. Its values are their mean, and its place, neighbours and axis are those of one of them. Only the defect's own atoms, those with the most spin and the most strongly coupled are given, and none that lies nearly as close to the defect's image in the next cell. The values are for one frozen structure, whose spin can be gathered on fewer atoms than ESR finds. A real centre that hops or tunnels between like distortions shows their average, and one on another of the host's sites may differ.", "approximate_point_group": "Cs", "shells": [{"nucleus": "⁸⁷Sr", "count": 1, "role": "the defect's own", "place_Å": "0.00 -1.17 -0.78", "from_the_nearest_atom_with_the_most_spin_Å": 5.65, "neighbours": "6 O at 2.38 to 2.87 Å", "spin_on_each_atom": {"HSE06": 0.109, "DD-PBE0": 0.109, "r²SCAN": 0.107, "PBEsol": 0.107}, "spin_in_its_sphere_in_HSE06": {"s": 0.01, "p": 0.005, "d": 0.013, "f": 0.001}, "isotropic_a_MHz": {"HSE06": -20.2, "DD-PBE0": -20.6, "r²SCAN": -28.1, "PBEsol": -23.7}, "axial_b_MHz": {"HSE06": -2.95, "DD-PBE0": -2.96, "r²SCAN": -3.29, "PBEsol": -2.86}, "principal_values_in_HSE06_MHz": [-26.1, -17.3, -17.2], "axis_of_b_in_HSE06": "0.00 0.76 0.65", "quadrupole_coupling_eQVzz/h_MHz": {"HSE06": 52.2, "DD-PBE0": 52.1, "r²SCAN": 53.6, "PBEsol": 49.6}, "η_in_HSE06": 0.05}, {"nucleus": "¹³⁹La", "count": 2, "place_Å": "2.05 2.35 -0.79", "from_the_nearest_atom_with_the_most_spin_Å": 3.93, "neighbours": "6 O at 2.30 to 2.76 Å", "spin_on_each_atom": {"HSE06": 0.129, "DD-PBE0": 0.129, "r²SCAN": 0.13, "PBEsol": 0.129}, "spin_in_its_sphere_in_HSE06": {"s": 0.003, "p": 0.009, "d": 0.015, "f": 0.005}, "isotropic_a_MHz": {"HSE06": 146, "DD-PBE0": 146, "r²SCAN": 162, "PBEsol": 162}, "axial_b_MHz": {"HSE06": 22.2, "DD-PBE0": 22.4, "r²SCAN": 22.8, "PBEsol": 21.3}, "principal_values_in_HSE06_MHz": [190, 124, 123], "axis_of_b_in_HSE06": "0.67 0.41 -0.62"}, {"nucleus": "¹³⁹La", "count": 1, "role": "the one with the most spin in HSE06", "place_Å": "0.00 3.54 2.35", "neighbours": "6 O at 2.30 to 2.72 Å", "spin_on_each_atom": {"HSE06": 0.131, "DD-PBE0": 0.131, "r²SCAN": 0.132, "PBEsol": 0.13}, "spin_in_its_sphere_in_HSE06": {"s": 0.003, "p": 0.01, "d": 0.016, "f": 0.005}, "isotropic_a_MHz": {"HSE06": 141, "DD-PBE0": 141, "r²SCAN": 158, "PBEsol": 156}, "axial_b_MHz": {"HSE06": 23.1, "DD-PBE0": 23.3, "r²SCAN": 23.7, "PBEsol": 22.1}, "principal_values_in_HSE06_MHz": [187, 118, 117], "axis_of_b_in_HSE06": "0.00 0.78 0.63"}, {"nucleus": "¹³⁹La", "count": 2, "place_Å": "2.07 -0.03 2.32", "from_the_nearest_atom_with_the_most_spin_Å": 4.12, "neighbours": "6 O at 2.30 to 2.71 Å", "spin_on_each_atom": {"HSE06": 0.118, "DD-PBE0": 0.118, "r²SCAN": 0.119, "PBEsol": 0.12}, "spin_in_its_sphere_in_HSE06": {"s": 0.003, "p": 0.009, "d": 0.014, "f": 0.005}, "isotropic_a_MHz": {"HSE06": 123, "DD-PBE0": 123, "r²SCAN": 141, "PBEsol": 142}, "axial_b_MHz": {"HSE06": 20.7, "DD-PBE0": 20.9, "r²SCAN": 21.5, "PBEsol": 20.2}, "principal_values_in_HSE06_MHz": [165, 103, 102], "axis_of_b_in_HSE06": "0.68 -0.39 0.62"}, {"nucleus": "¹³⁹La", "count": 1, "place_Å": "0.00 3.45 -3.83", "from_the_nearest_atom_with_the_most_spin_Å": 6.18, "neighbours": "7 O at 2.36 to 2.72 Å", "spin_on_each_atom": {"HSE06": 0.001, "DD-PBE0": 0.001, "r²SCAN": 0.001, "PBEsol": 0.001}, "isotropic_a_MHz": {"HSE06": 11.5, "DD-PBE0": 11.7, "r²SCAN": 11.3, "PBEsol": 14.5}, "axial_b_MHz": {"HSE06": 0.2, "DD-PBE0": 0.2, "r²SCAN": 0.19, "PBEsol": 0.19}, "principal_values_in_HSE06_MHz": [11.9, 11.3, 11.3], "axis_of_b_in_HSE06": "0.00 -0.70 0.71"}, {"nucleus": "¹³⁹La", "count": 2, "place_Å": "1.97 2.30 5.38", "from_the_nearest_atom_with_the_most_spin_Å": 3.82, "neighbours": "7 O at 2.35 to 2.73 Å", "spin_on_each_atom": {"HSE06": 0.001, "DD-PBE0": 0.001, "r²SCAN": 0.001, "PBEsol": 0.001}, "isotropic_a_MHz": {"HSE06": 11.0, "DD-PBE0": 11.2, "r²SCAN": 10.8, "PBEsol": 13.8}, "axial_b_MHz": {"HSE06": 0.19, "DD-PBE0": 0.19, "r²SCAN": 0.19, "PBEsol": 0.17}, "principal_values_in_HSE06_MHz": [11.4, 10.9, 10.8], "axis_of_b_in_HSE06": "0.61 0.30 0.73"}, {"nucleus": "¹³⁹La", "count": 1, "place_Å": "0.00 -1.08 5.37", "from_the_nearest_atom_with_the_most_spin_Å": 5.52, "neighbours": "7 O at 2.35 to 2.73 Å", "spin_on_each_atom": {"HSE06": 0.001, "DD-PBE0": 0.001, "r²SCAN": 0.001, "PBEsol": 0.001}, "isotropic_a_MHz": {"HSE06": 9.92, "DD-PBE0": 10.1, "r²SCAN": 9.97, "PBEsol": 13.0}, "axial_b_MHz": {"HSE06": 0.16, "DD-PBE0": 0.16, "r²SCAN": 0.15, "PBEsol": 0.15}, "principal_values_in_HSE06_MHz": [10.2, 9.79, 9.73], "axis_of_b_in_HSE06": "0.00 0.72 -0.69"}, {"nucleus": "¹⁷O", "count": 1, "place_Å": "0.00 5.74 3.00", "from_the_nearest_atom_with_the_most_spin_Å": 2.3, "neighbours": "4 La at 2.30 to 2.45 Å", "spin_on_each_atom": {"HSE06": 0.005, "DD-PBE0": 0.005, "r²SCAN": 0.006, "PBEsol": 0.005}, "spin_in_its_sphere_in_HSE06": {"s": 0.001, "p": 0.003}, "isotropic_a_MHz": {"HSE06": -4.79, "DD-PBE0": -4.79, "r²SCAN": -5.18, "PBEsol": -5.02}, "core's_part_of_a_in_HSE06_MHz": 0.44, "axial_b_MHz": {"HSE06": -0.71, "DD-PBE0": -0.71, "r²SCAN": -0.75, "PBEsol": -0.62}, "principal_values_in_HSE06_MHz": [-6.22, -4.1, -4.05], "axis_of_b_in_HSE06": "0.00 1.00 -0.10", "quadrupole_coupling_eQVzz/h_MHz": {"HSE06": -0.48, "DD-PBE0": -0.48, "r²SCAN": -0.43, "PBEsol": -0.5}, "η_in_HSE06": 0.1}], "agreement_between_methods": {"about": "Each is against HSE06. The overlap is 1 − Σ|s − s′|/Σ(|s| + |s′|) over all atoms, and is 1 where their spins are the same. The counts and the mean are over the shells above that have a principal value of 5 MHz or more in HSE06, and the mean is of the changes' sizes, in the principal value whose axis lies nearest to that of HSE06's largest. DD-PBE0 has nearly HSE06's share of exact exchange in this host, so their agreement is little test.", "DD-PBE0": {"overlap_of_the_atoms'_spins": 1.0, "shells_with_the_same_sign_of_a": "8 of 8", "same_strongest_shell": true, "mean_change_in_the_largest_principal_value_percent": 1}, "r²SCAN": {"overlap_of_the_atoms'_spins": 0.99, "shells_with_the_same_sign_of_a": "8 of 8", "same_strongest_shell": true, "mean_change_in_the_largest_principal_value_percent": 9}, "PBEsol": {"overlap_of_the_atoms'_spins": 0.98, "shells_with_the_same_sign_of_a": "8 of 8", "same_strongest_shell": true, "mean_change_in_the_largest_principal_value_percent": 15}}, "host_crystal": {"space_group": "P-3m1", "primitive_cell_Å": ["3.9352 0.0000 0.0000", "-1.9676 3.4080 0.0000", "0.0000 0.0000 6.1270"], "supercell_matrix": [[2, 4, 0], [2, -2, 0], [-1, -2, -2]], "nearest_image_Å": 13.6}, "run_times": ["a rough start in PBEsol or PBEsol+U, an HSE06 relaxation, and the couplings in HSE06 and then in the three other methods, in VASP (119 atoms): 8,492 s on 16 vCPUs (AMD EPYC)."]}